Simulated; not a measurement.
{"formula": "K3GdF6", "space_group": "P2_1/c", "property": "the electronic and static permittivities, Born charges and optical vibrations at Γ", "method": {"name": "the dielectric response, starting from the crystal as relaxed in B3LYP", "program": "our DFT code", "as_run": ["Our DFT code calculated the response to a field and the vibrations at Γ by perturbation theory in B3LYP, for the relaxed crystal, in its magnetic order. The force constants come from a coarser k-mesh than usual, on which soft polar vibrations come out too soft."], "in_general": "Perturbation theory gives the electronic permittivity and, except in most magnets, the Born charges. Where it can't take the ground state's functional, another stands in. Harmonic vibrations give the ions' part. Against measurements, r²SCAN's electronic permittivity was typically 5% off (HSE06's 2%), at worst 31% high or 66% low, and the top frequency 3%. Across 120 crystals, r²SCAN's static permittivity was typically 4% off below 20, and 21% above. Our DFT code gives the electrons' response and force constants. A repeat uses VASP. Our own scripts take slopes where runs give only forces or Berry phases, impose symmetry and sum rules, find the modes, and apply Gonze and Lee's formulas."}, "notes": ["Our DFT code calculated the response to a field and the vibrations at Γ by perturbation theory in B3LYP, for the relaxed crystal, in its magnetic order. The force constants come from a coarser k-mesh than usual, on which soft polar vibrations come out too soft."], "caution": "Some of these results are doubtful; see the notes after them.", "values": {"electronic_permittivity": null, "static_permittivity": null, "refractive_index": null, "birefringence": null, "lowest_optical_vibration_at_Γ_in_cm⁻¹": null, "highest_vibration_at_Γ_without_the_longitudinal_shift_in_cm⁻¹": null, "highest_vibration_at_Γ_with_the_longitudinal_shift_in_cm⁻¹": null}, "structure": {"cell": {"a": 6.421, "b": 6.681, "c": 11.123, "beta": 123.96}, "sites": [["K", "2a", 0, 0, 0], ["K", "4e", 0.2223, 0.0507, 0.7413], ["Gd", "2d", 0.5, 0, 0.5], ["F", "4e", 0.1672, 0.179, 0.4493], ["F", "4e", 0.2469, 0.7312, 0.4193], ["F", "4e", 0.3989, 0.069, 0.2762]], "relaxed_in": "B3LYP", "starting_structure": "a calculated one from the Materials Project"}, "notes_on_the_results": {"notes": ["This tool's values are printed only as calculated, and are too unsure to count as results. It has a soft vibration that may be polar, which may need a finer k-mesh than is used for a cell of this size.", "Electronic permittivity ε∞, with the ions held: 1.89 along b, and from 1.88 to 1.90 in the plane of a and c, with a mean of 1.89. Well below the gap and above the vibrations, the mean gives a refractive index of 1.376, and the birefringence is 0.008.", "Born charges in e, as means over directions: K1 +1.18, K2 +1.15, Gd +3.39, F1 −1.15 (principal values −1.67, −0.91 and −0.87), F2 −1.15 (principal values −1.69, −0.90 and −0.85), F3 −1.14 (principal values −1.63, −0.97 and −0.83).", "The static permittivity is too unsure to count as a result. A polar vibration, at 17 cm⁻¹, is too near zero to tell whether the crystal would distort, since for such a vibration a real frequency under 38 cm⁻¹ can't be told from an imaginary one. As calculated, the static permittivity would be 9.26 along b, and from 6.96 to 77.7 in the plane of a and c, with a mean of 31.3. The polar vibrations' mean frequency, weighted by what each adds and taken over inverse squares, is only roughly 18 cm⁻¹.", "Optical vibrations at Γ, without the longitudinal shift, run from 17 to 446 cm⁻¹, and number 57. The lowest one's kinetic energy is 58% F, 24% K and 19% Gd, and the highest one's 100% F. With the field that a long polar wave brings, the polar vibrations reach 426 cm⁻¹ at most, so the highest frequency is still the 446 of one that isn't polar."], "on_the_method": {"caveats": ["This tool's values are printed only as calculated, and are too unsure to count as results. It has a soft vibration that may be polar, which may need a finer k-mesh than is used for a cell of this size.", "The static permittivity is too unsure to count as a result. A polar vibration, at 17 cm⁻¹, is too near zero to tell whether the crystal would distort, since for such a vibration a real frequency under 38 cm⁻¹ can't be told from an imaginary one."]}}, "run_times": {"this_calculation": ["Our DFT code, B3LYP DFPT Γ-point phonons with their ground state (20 atoms, 12 k-points, spin-polarised): 30 min on 32 vCPUs (AMD EPYC).", "Our DFT code, B3LYP single point (20 atoms, 8 k-points, spin-polarised): 34 s on 16 vCPUs (AMD EPYC).", "Our DFT code, B3LYP DFPT permittivity and Born charges with their ground state (20 atoms, 8 k-points, spin-polarised): 4.3 min on 32 vCPUs (AMD EPYC).", "Together these used 18 vCPU-hours."]}}